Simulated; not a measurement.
{"formula": "La3Ni2O7", "space_group": "Cmcm", "property": "plasma frequency and Fermi velocity", "method": {"name": "r²SCAN+U (U = 2.4 eV on Ni)", "program": "The DFT code and BoltzTraP2 26.3.1", "known_error": "In our tests on 28 metals, its plasma frequencies missed the measured ones by 13% in the median and were mostly too high, most of all in the magnets Fe and FeSn, at 1.7 and 2.6 times the measured."}, "notes": ["These figures depend on the U, and this method can leave a real Mott insulator metallic.", "These are the figures of the magnetic order that is given, and can change much with that order.", "The remaining notes are on the crystal's structure and ground state.", "r²SCAN+U can choose the wrong magnetic order, or give one to a crystal that really has none."], "caution": "Some of these results are doubtful; see the notes after them.", "structure": {"cell": {"a": 20.246, "b": 5.532, "c": 5.43}, "sites": [["La", "4c", 0, 0.2512, 0.25], ["La", "8g", 0.1796, 0.239, 0.25], ["Ni", "8g", 0.0973, 0.748, 0.25], ["O", "4c", 0, 0.6854, 0.25], ["O", "8e", 0.0871, 0, 0], ["O", "8e", 0.3915, 0, 0], ["O", "8g", 0.2038, 0.7969, 0.25]], "relaxed_in": "r²SCAN+U (U = 2.4 eV on Ni)", "starting_structure": "a measured one from the Crystallography Open Database"}, "values": {"plasma_frequency_eV": null, "rms_fermi_velocity_1e5_m_per_s": null, "resistivity_times_mean_free_path_1e-16_ohm_m2": null, "spin_polarisation_of_current_percent": null}, "ground_state": {"method": "r²SCAN+U", "program": "dft", "energy_above_hull_meV_per_atom": 5, "magnetic_order": "ferromagnetic", "kind_of_order_is_decided_in_this_method": false}, "notes_on_the_results": {"notes": ["BoltzTraP2 interpolated the bands from 2142 irreducible k-points. The sums over the Fermi surface are at 300 K, without spin–orbit coupling. The plasma frequency is Drude's, unscreened. All electrons are taken to have one mean free path λ, which isn't calculated. Correlations that make electrons heavier are left out. The figures below failed a check, so they are only a guide, and aren't given as values.", "The plasma frequency is 2.17 eV along c, 2.12 along b and 0.36 along a, with a root mean square of 1.77. The root-mean-square velocity is 3.45 × 10⁵ m/s.", "The resistivity times λ is 43.5 × 10⁻¹⁶ Ω m² along c, 44.2 along b and 679 along a, with a harmonic mean of 63.8.", "The mean plasma frequency is 1.77 eV for the majority spin and 0.00 eV for the minority spin, which add in squares. In these sums the two spins have 0.13 and 0.00 states per eV and atom. With one relaxation time, the current's spin polarisation is 100%, in favour of the majority spin.", "These figures aren't quite converged: between the two densest k-meshes that were used, the lowest, the middle and the highest plasma frequency differ by 0.06, 0.10 and 0.05 eV, and their root mean square by 4%.", "These figures fail our check of the slopes at some points, where the interpolated ones are about 6% too shallow.", "The remaining notes are on the crystal's structure and ground state.", "The magnetic order is undecided, since the lowest states are too close to rank with confidence.", "The ground state's Fermi level lies about 1.4 eV below a gap of about 0.6 eV, with 2 holes between them for every 24 atoms.", "The crystal comes out as a metal with its U, which suits insulators: a U favours moments, and an order of charges or orbitals that would open a gap can be missed."]}, "run_times": {"this_property": ["r²SCAN+U single point with band energies, 16 runs (24 atoms, 480 k-points, spin-polarised): from 94 s (bands at 56 k-points) to 5.2 min (bands at 274 k-points) on 16 vCPUs (AMD EPYC), summing to 51 min.", "BoltzTraP2, band interpolation and Boltzmann transport, 5 runs (24 atoms): from 3 s (4 bands, 56 irreducible k-points) to 32 s (6 bands, 2,142 irreducible k-points) on 4 vCPUs (AMD EPYC), summing to 47 s.", "Together these used 14 vCPU-hours."]}}